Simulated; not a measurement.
{"formula": "Ca2RhSnO6", "space_group": "P2_1/c", "property": "Mössbauer parameters", "of": {"nucleus": "119Sn"}, "method": {"name": "r²SCAN", "program": "dft", "known_error": "In our tests its isomer shifts missed 27 measured ones by 0.12 mm/s on average, and its splittings were typically a quarter off, and too large for tin(II)."}, "notes": ["The parameters are for atoms at rest. Velocities are for the γ ray of 23.87 keV. The splitting has the sign of eQVzz, for the excited level's tabulated quadrupole moment Q of −132 mb (Stone, IAEA, INDC(NDS)-0833, 2021).", "The hyperfine field rests on the calculated magnetic order, leaves out its orbital and dipolar parts, and isn't given as a value. At Sb in Pd₂MnSb it was 15% too large (Phys. Rev. C 13, OSTI 7362589).", "The isomer shift is against CaSnO₃ or SnO₂, from the density at the nucleus by a straight line that is fitted to the measured shifts of 27 sites. How well it ranks similar crystals hasn't been tested.", "Spin–orbit coupling is left out, which can move the gradients at and beside Sn. In our tests it moved some heavy elements' by next to nothing, and Bi's in Bi₂Se₃ by over half.", "The gradients are those of the magnetic state, whose order, uneven filling of the orbitals or slight distortion can give a site a gradient or an asymmetry that the structure's symmetry forbids.", "The remaining notes are on the crystal's structure and ground state.", "The magnetic orders were compared without spin–orbit coupling, which is strong on Rh, and can change which is lowest.", "r²SCAN can choose the wrong magnetic order, or give one to a crystal that really has none."], "caution": "The crystal's structure or ground state is in some doubt; see the notes after the results.", "values": {"sites": {"Sn": {"isomer_shift_mm_per_s": 0.2, "quadrupole_splitting_mm_per_s": 0.32, "Vzz_1e21_V_per_m2": -3.54, "asymmetry": 0.77, "Vzz_axis": "at 24° to its shortest bond (to O)", "contact_hyperfine_field_T": null}}}, "structure": {"cell": {"a": 5.423, "b": 5.648, "c": 9.408, "beta": 124.58}, "sites": [["Ca", "4e", 0.2336, 0.0575, 0.7497], ["Rh", "2a", 0, 0, 0], ["Sn", "2d", 0.5, 0, 0.5], ["O", "4e", 0.1412, 0.2006, 0.4458], ["O", "4e", 0.2471, 0.6965, 0.449], ["O", "4e", 0.3461, 0.037, 0.2444]], "relaxed_in": "r²SCAN", "starting_structure": "a calculated one from the Alexandria database"}, "ground_state": {"method": "r²SCAN", "program": "dft", "energy_above_hull_meV_per_atom": 51, "magnetic_order": "antiferromagnetic"}, "notes_on_the_results": {"notes": ["At Sn the calculation gives a contact hyperfine field of zero.", "By Löwdin's projections, Sn's valence shell holds 0.80 s and 1.52 p electrons, of which the p orbital along the axis of Vzz holds 0.52 electrons, and the two across it 0.50 each on average. These counts move charge from anions to cations, so they compare only between sites with like neighbours, and to about 0.03 electron. In our tests an imbalance of under 0.2 electron followed the gradient poorly. In a few test crystals an s electron was worth about +3.6 mm/s of shift, and a p electron −0.4.", "The remaining notes are on the crystal's structure and ground state.", "The ground state's band edges weren't searched for again with spin–orbit coupling, so its gap with that may be too wide.", "Without a U, the gap in r²SCAN of a compound with moments on an open d shell can be several times too narrow."]}, "run_times": {"this_property": ["r²SCAN single point with electric field gradients (40 atoms, 210 k-points, spin-polarised): 80 s on 16 vCPUs (AMD EPYC).", "r²SCAN single point (40 atoms, 210 k-points, spin-polarised): 2.2 min on 16 vCPUs (AMD EPYC).", "Together these used 57 vCPU-minutes."]}}